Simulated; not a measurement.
{"title": "Diffusion of Ir through Pd₂Si, by Pd vacancies", "series": ["Guests in Pd₂Si, on the Pd site", "Ir in silicides, on a metal's site"], "method": "Plane-wave PAW DFT in our DFT code, in a neutral periodic cell of the ideal crystal, of fixed size, at 0 K, with no zero-point energy or spin–orbit coupling. The learned potential PET-OMat-S 1.0 proposed starting structures, and gives none of the values. r²SCAN relaxed them with quicker settings: a 2×2×2 k-mesh, a smearing of 0.2 eV, coarser grids, larger cores for a host's late metals, and plane waves that fade out around 390 eV. r²SCAN's energies are single points at those structures, on a 6×6×5 mesh (interpolated from a coarser one) with that cutoff at 570 eV and a search for lower electronic and magnetic states, and are extrapolated from a smearing of 0.1 eV to none. PBEsol, RPBE and optB86b-vdW gave single points on the coarse mesh, with spin only where r²SCAN has moments and with those structures stretched to each one's own lattice, and take r²SCAN's correction for the mesh.", "search": "The potential found 21 forms and tried 120 paths between them. r²SCAN then made 17 relaxations, screened the saddles that could matter by single points, and made 10 climbing-image elastic bands, from bent starts. No saddle's vibrations were calculated. The search allows one vacancy, within 5.1 Å of the guest, and at most one host atom on a wrong site, so it leaves out clusters of vacancies. This is diffusion through the perfect lattice, while in a real film grain boundaries are often much faster.", "definitions": "The migration barrier is the highest saddle of the lowest path found on which the guest can travel without end, over the defect's lowest form. The pair has to travel as a whole, so the vacancy must also get round the guest, or leave it and come back. A binding energy is positive where the two attract. The activation energies are the highest saddle over the lone guest on its site, with and without the cost of making the vacancy, and hold at low temperature while few guests are paired. But where a vacancy costs less than the binding energy, most guests on these sites are paired in equilibrium, so the one with equilibrium vacancies counts from the pair, and equals the migration barrier. Clusters aren't allowed for. A guest that prefers another sort of site has to pay that difference too. A removed host atom goes to a reservoir at either of two limits. Each is where the host meets that pure element (face-centred cubic Pd; diamond-cubic Si) or, if that comes first, where the other element's vacancies cost nothing. Each method has its own limits, which are named as in r²SCAN. These are outer bounds, which ignore antisites, the host's other compounds and any that the guest would form. A relaxation volume is by how much the defect would swell the crystal at a fixed shape (which the bulk modulus also assumes), and directions are on the conventional cell's three axes.", "known_errors": "Against measurements, the main method's activation energies with equilibrium vacancies, taken at a pure element's chemical potential or midway between the two and not at these records' narrower limits, were 51% off on average (2.25 eV, and at worst 101% too high, for Mo in MoSi₂) for 10 cases in TiC, ZrC, NbC, NiAl, MoSi₂, TiSi₂, CoSi₂ and TiN, and 9 were too high. That misses our mark for the values. The other functionals erred alike. The cell's size and the search's limits explain a part. The rest, which wasn't tested, is probably that real samples are off stoichiometry, and diffuse by clusters of defects or along boundaries. So diffusion in a real film may be many decades faster. The barrier wasn't checked apart from the other terms. In tests, a final mesh 1.6 times as dense moved 9 barriers by 0.01 eV on average (0.4% of their size, and 0.03 eV at most), and 21 vacancies' formation energies by 0.03 eV on average (1.4% of their size, and 0.13 eV at most). Cells of twice the size moved 14 barriers by 0.09 eV on average (3.0% of their size, and 0.39 eV at most), and 12 vacancies' formation energies by 0.07 eV on average (2.3% of their size, and 0.29 eV at most). VASP in our DFT code's place moved 7 barriers by 0.01 eV on average (0.3% of their size, and 0.02 eV at most), and 4 vacancies' formation energies by 0.01 eV on average (0.3% of their size, and 0.02 eV at most). The search can miss a lower path or form. Of 53 routes that a test searched again, twice as hard and with other potentials, 4 ended with a saddle or a resting form over 0.1 eV lower, and 2 with one that much higher, by up to 23% of the barrier. Binding energies are less sure in proportion. The denser mesh moved 7 of them by 0.03 eV on average (9% of their size, and 0.06 eV at most), and the larger cells moved 10 by 0.04 eV (10%, and 0.14 eV at most).", "host": {"name": "Pd₂Si", "structure": "Fe₂P type", "space_group": "P-62m (189)", "r²SCAN lattice constants, Å": [6.468, 6.468, 3.505], "r²SCAN bulk modulus, GPa": 194, "supercell": "108 sites, at least 11.2 Å from their images", "formation energy, eV per atom": {"r²SCAN": -0.69, "PBEsol": -0.76, "RPBE": -0.66, "optB86b-vdW": -0.67}, "r²SCAN mean Bader charges, e": {"Pd": -0.38, "Si": 0.77}, "r²SCAN chemical potentials, in eV from the pure elements'": {"Pd-rich": {"Pd": 0.0, "Si": -2.08}, "Si-rich": {"Pd": -1.04, "Si": 0.0}}}, "values": {"migration barrier, eV": {"r²SCAN": 1.46, "PBEsol": 1.51, "RPBE": 1.35, "optB86b-vdW": 1.43}, "vacancy's formation energy, eV": {"against pure Pd": {"r²SCAN": 1.57, "PBEsol": 1.71, "RPBE": 1.44, "optB86b-vdW": 1.64}, "Pd-rich": {"r²SCAN": 1.57, "PBEsol": 1.71, "RPBE": 1.44, "optB86b-vdW": 1.64}, "Si-rich": {"r²SCAN": 0.54, "PBEsol": 0.57, "RPBE": 0.45}}, "activation energy with equilibrium vacancies, eV": {"Pd-rich": {"r²SCAN": 2.89, "PBEsol": 3.07, "RPBE": 2.67, "optB86b-vdW": 2.87}, "Si-rich": {"r²SCAN": 1.85, "PBEsol": 1.93, "RPBE": 1.68, "optB86b-vdW": 1.86}}, "binding energy of the lowest pair, eV": {"r²SCAN": 0.14, "PBEsol": 0.15, "RPBE": 0.13, "optB86b-vdW": 0.19}, "activation energy at a fixed concentration of vacancies, eV": {"r²SCAN": 1.31, "PBEsol": 1.36, "RPBE": 1.23, "optB86b-vdW": 1.24}, "the path's highest hop that moves the guest": {"in which": "the guest moves 2.7 Å", "its top over the lowest pair, eV": {"r²SCAN": 1.46, "PBEsol": 1.51, "RPBE": 1.35, "optB86b-vdW": 1.43}}, "directions": "That barrier is for travel along [0 0 1] or any equivalent. A vacancy that goes further than 5.1 Å from the guest wasn't tried, and might open more directions at that barrier.", "migration barrier in all three dimensions (an upper bound), eV": {"r²SCAN": 1.7, "PBEsol": 1.95, "RPBE": 1.58, "optB86b-vdW": 1.78}}, "rates": {"about": "Each is log₁₀ of a rate in s⁻¹, as ν exp(−E/kT) with that functional's energy. ν is 2.2 THz, the frequency in a sine-shaped well of the limiting hop's r²SCAN height, length and mass. That leaves out the entropy and the number of equivalent hops, which can add two or more decades, and an error of 0.1 eV is 0.75 decades at 400 °C.", "one pair's passages over the highest saddle": {"100 °C": {"r²SCAN": -7.3, "PBEsol": -8.1, "RPBE": -5.9, "optB86b-vdW": -6.9}, "400 °C": {"r²SCAN": 1.4, "PBEsol": 1.0, "RPBE": 2.2, "optB86b-vdW": 1.7}, "800 °C": {"r²SCAN": 5.5, "PBEsol": 5.2, "RPBE": 6.0, "optB86b-vdW": 5.6}}}, "the lowest form, in r²SCAN": {"form": "The guest is on a site of Pd, 0.07 Å from its centre. Empty site: Pd (2.9 Å from the guest).", "guest's nearest atoms' distances, Å": {"Si": [2.33, 2.36, 2.36, 2.38], "Pd": [2.88, 2.88, 2.89, 2.89, 2.89, 2.89, 3.0]}, "guest's Bader charge, e": -1.57, "guest's Bader volume, Å³": 20.3, "guest's moment, μB": 0.0, "relaxation volume, Å³": -6.0, "atoms around the guest (x y z from it, Å)": "Si -1.50 -1.78 0.00; Si 1.69 -0.03 -1.65; Si 1.68 -0.03 1.65; Si -1.48 1.86 0.00; Pd 0.63 -2.26 -1.68; Pd 0.62 -2.26 1.68; Pd -2.26 0.05 -1.80; Pd -2.26 0.05 1.81; Pd 0.43 2.25 -1.76; Pd 0.42 2.25 1.77; Pd 2.58 1.54 0.00; Pd -0.02 0.02 -3.47; Pd -0.02 0.02 3.48"}, "the highest saddle, in r²SCAN": {"on a hop in which": "the guest moves 2.7 Å", "guest's nearest atoms' distances, Å": {"Si": [2.29, 2.39, 2.5, 2.57], "Pd": [2.78, 2.87, 2.93, 2.95]}, "guest's Bader charge, e": -1.18, "guest's Bader volume, Å³": 21.8, "guest's moment, μB": 0.0, "relaxation volume, Å³": -2.5, "atoms around the guest (x y z from it, Å)": "Si -0.30 1.63 1.58; Si -0.34 -2.15 0.99; Si -0.42 1.46 -1.98; Si 2.51 -0.21 -0.50; Pd 1.16 -0.25 -2.52; Pd 1.80 2.13 -0.68; Pd -0.97 -0.46 2.73; Pd 1.49 -2.45 -0.69; Pd -2.65 1.17 1.02; Si -0.33 -2.16 -2.53; Pd -2.72 -1.73 0.93"}, "path": {"about": "Energies here are r²SCAN's with the quicker settings, over form A, which is the lowest with the final ones. These hops can be repeated without end, and each round advances the guest by 3.51 Å along [0 0 1] on average.", "forms": {"A": {"energy, eV": 0.0, "form": "The guest is on a site of Pd, 0.07 Å from its centre. Empty site: Pd (2.9 Å from the guest)."}, "B": {"energy, eV": 0.12, "form": "The guest is on a site of Pd, 0.03 Å from its centre. Empty site: Pd (2.8 Å from the guest)."}, "C": {"energy, eV": 0.06, "form": "The guest is on a site of Pd, 0.05 Å from its centre. Empty site: Pd (2.8 Å from the guest)."}, "D": {"energy, eV": 0.41, "form": "The guest is on a site of Pd, 0.1 Å from its centre. Empty site: Pd (2.7 Å from the guest)."}, "E": {"energy, eV": 0.35, "form": "The guest is on a site of Pd, 0.08 Å from its centre. Empty site: Pd (3.4 Å from the guest)."}, "F": {"energy, eV": 0.44, "form": "The guest is on a site of Pd, 0.06 Å from its centre. Empty site: Pd (4.9 Å from the guest)."}, "G": {"energy, eV": 0.33, "form": "The guest is on a site of Pd, 0.2 Å from its centre. Empty site: Pd (2.7 Å from the guest)."}, "H": {"energy, eV": 0.45, "form": "The guest is on a site of Pd, 0.11 Å from its centre. Empty site: Pd (3.3 Å from the guest)."}}, "hops": [{"from": "A", "to": "B", "in which": "an atom of Pd moves 2.61 Å", "top, eV": 0.88}, {"from": "B", "to": "C", "in which": "an atom of Pd moves 3.34 Å", "top, eV": 0.91}, {"from": "C", "to": "D", "in which": "the guest moves 2.7 Å", "top, eV": 1.46}, {"from": "D", "to": "E", "in which": "an atom of Pd moves 2.7 Å", "top, eV": 0.94}, {"from": "E", "to": "F", "in which": "an atom of Pd moves 3.29 Å", "top, eV": 1.08}, {"from": "F", "to": "G", "in which": "an atom of Pd moves 2.54 Å", "top, eV": 0.99}, {"from": "G", "to": "H", "in which": "an atom of Pd moves 2.67 Å", "top, eV": 1.21}, {"from": "H", "to": "G", "in which": "an atom of Pd moves 2.67 Å", "top, eV": 1.21}, {"from": "G", "to": "F", "in which": "an atom of Pd moves 2.54 Å", "top, eV": 0.99}, {"from": "F", "to": "E", "in which": "an atom of Pd moves 3.29 Å", "top, eV": 1.08}, {"from": "E", "to": "D", "in which": "an atom of Pd moves 2.7 Å", "top, eV": 0.94}, {"from": "D", "to": "C", "in which": "the guest moves 2.7 Å", "top, eV": 1.46}, {"from": "C", "to": "B", "in which": "an atom of Pd moves 3.34 Å", "top, eV": 0.91}, {"from": "B", "to": "A", "in which": "an atom of Pd moves 2.61 Å", "top, eV": 0.88}]}, "run_times": ["r²SCAN relaxation of the perfect supercell, in our DFT code (108 atoms): 83 s on 16 vCPUs (AMD EPYC).", "r²SCAN single points at the full cutoff, on the fine mesh with a search for lower electronic states, and on the coarse mesh, in our DFT code, 8 runs (107 to 108 atoms): 35 to 39 s each on one H100.", "single points in PBEsol, RPBE, optB86b-vdW, in our DFT code, 4 runs (107 to 108 atoms): 10 to 32 s each on one H100.", "relaxations of a reference crystal or molecule in each functional, in our DFT code, 8 runs (1 to 9 atoms): 6 to 138 s each on 8 vCPUs (AMD EPYC, Intel Xeon 6975P-C).", "a search for forms and paths with the learned potential PET-OMat-S 1.0, which only proposes structures (107 atoms): 918 s on 8 vCPUs (Intel Xeon).", "a stretch of the search for the lowest path, which is many r²SCAN relaxations and elastic bands, in our DFT code (107 atoms): 257 s on one H100.", "a search for single sites' forms with the learned potential PET-OMat-S 1.0, which only proposes structures, 2 runs (107 to 108 atoms): 126 to 696 s each on 4 vCPUs (AMD EPYC, Intel Xeon).", "r²SCAN relaxations of one site, in our DFT code, 2 runs (107 to 108 atoms): 579 to 585 s each on 8 vCPUs (AMD EPYC 9755, Intel Xeon)."]}